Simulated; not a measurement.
{"formula": "NpTe3", "space_group": "Cmcm", "property": "band gap", "method": {"name": "HSE06, without phonons or spin–orbit coupling", "program": "dft", "known_error": "In our tests HSE06 left no gap in two magnets that are measured to have one of about 1 eV or more."}, "notes": ["The calculation keeps the crystal's symmetry, so it could miss a gap that needs orbitals or charges to order, or atoms to pair.", "The remaining notes are on the crystal's structure and ground state.", "A partly filled 5f shell has several states in r²SCAN, and a calculation can end in one that is up to 0.1 eV per atom above the lowest, with another gap and another ranking of the magnetic orders. In our tests, r²SCAN's volumes for metals with moments on uranium, plutonium or americium ran from 6% too small to 15% too large.", "The ground state's moments on neptunium are the spins alone, without the orbital moments that spin–orbit coupling brings. The real moments on neptunium, and their order, may be quite different, and in many such metals they vanish.", "DFT can miss strong correlation in the 5f bands of neptunium, so the real states at the Fermi level may be quite different.", "r²SCAN+rVV10 can give a metal moments that are too large, or that the real one lacks, and can choose the wrong order."], "caution": "The crystal's structure or ground state is in some doubt; see the notes after the results.", "values": {"band_gap_eV": 0.0}, "structure": {"cell": {"a": 4.352, "b": 25.942, "c": 4.372}, "sites": [["Np", "4c", 0, 0.1695, 0.25], ["Te", "4c", 0, 0.2956, 0.25], ["Te", "4c", 0, 0.5718, 0.25], ["Te", "4c", 0, 0.9271, 0.25]], "relaxed_in": "r²SCAN+rVV10", "starting_structure": "a calculated one from the Materials Project"}, "ground_state": {"method": "r²SCAN+rVV10", "program": "dft", "energy_above_hull_meV_per_atom": 0, "band_gap_eV": 0.0, "band_gap_with_spin_orbit_eV": 0.0, "magnetic_order": "antiferromagnetic", "kind_of_order_is_decided_in_this_method": false}, "notes_on_the_results": {"notes": ["The remaining notes are on the crystal's structure and ground state.", "Spin–orbit coupling takes the ground state's density of states at the Fermi level from 0.28 to 0.36 per eV per atom.", "Its orders lie further apart than couplings of spins could put them, mostly by their fillings of the 5f orbitals, so the order is in doubt."]}, "run_times": {"this_property": ["HSE06 single point with band energies, 2 runs (16 atoms, 36 k-points, bands at 12 k-points, spin-polarised): 27 to 47 min each on 32 vCPUs.", "PBEsol+U single point, 3 runs (16 atoms, 9 k-points, spin-polarised): 24 s to 4.0 min each on 4 vCPUs, summing to 5.2 min.", "PBEsol+U single point (16 atoms, 9 k-points, spin-polarised): 21 s on one H100 GPU.", "PBEsol+U search for the lowest filling of the orbitals (16 atoms, 9 k-points, spin-polarised, light settings): 6.6 min on 4 vCPUs (AMD EPYC).", "Together these used 40 vCPU-hours and 21 s of an H100."]}}